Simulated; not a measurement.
{"formula": "MgRh6SiP3", "space_group": "P-6m2", "property": "relaxed structure and formation energy", "method": {"name": "r²SCAN", "program": "dft", "known_error": "On compounds other than oxides and halides in our tests, it missed measured formation enthalpies by 0.06 eV per atom and volumes by 1.6% on average. Its competing phases and elements may have used one too. Put on one zero, their energies agreed within 0.13 meV per atom in nine of ten, but about one magnetic run in fifty ended in another state."}, "notes": ["A learned potential took the relaxation's first steps, and DFT finished it. No distortion of lower symmetry was looked for, except any that an order of spins or orbitals brings, so the crystal may be unstable against one.", "The hull is built from a list of measured and predicted phases of these elements, in the same method. Most of those were relaxed by a learned potential and then loosely by DFT, which in a few left the potential's cell as it was.", "In our tests the cohesive energies of 22 transition metals missed by 0.4 eV per atom on average, and a compound carries its elements' errors in proportion.", "The states at the Fermi level are averaged over about 0.1 eV.", "A label such as Rh1 counts that element's sites, in the structure's order.", "Our list of phases has no other structure of this formula, so none was compared."], "values": {"formation_energy_eV_per_atom": -0.853, "energy_above_hull_meV_per_atom": 0, "cohesive_energy_eV_per_atom": 5.32, "band_gap_eV": 0.0, "states_at_fermi_level_per_eV_per_atom": 0.41, "unenhanced_sommerfeld_coefficient_mJ_per_K2_per_mol_of_atoms": 0.97, "density_g_per_cm3": 8.37, "volume_Å3_per_atom": 13.76, "magnetic_order": "none", "dimensions_of_bonding": 3, "is_polar": false, "nearest_neighbours_Å": {"Rh–P": 2.31, "Rh–Si": 2.48, "Mg–P": 2.89}, "neighbours": {"Mg": "6 P at 2.89 Å and 6 Rh at 2.91 Å [MgP₆ trigonal prism]", "Rh1": "4 P at 2.44 Å, 1 Si at 2.48 Å and 6 Rh (2 at 2.77 and 4 at 2.82 Å)", "Rh2": "2 P at 2.31 Å, 2 Si at 2.48 Å, 6 Rh (4 at 2.82 and 2 at 3.03 Å) and 2 Mg at 2.91 Å", "Si": "9 Rh at 2.48 Å [tricapped trigonal prism]", "P": "6 Rh (2 at 2.31 and 4 at 2.44 Å) and 2 Mg at 2.89 Å"}, "shortest_distances_of_other_pairs_Å": {"Mg–Mg": 3.5, "Si–Si": 3.5}, "lowest_mixture_of_other_formulas": [{"formula": "Rh2P", "space_group": "Fm-3m", "share_of_atoms": 0.409, "formation_energy_eV_per_atom": -0.844, "structure_is_from": "the Materials Project"}, {"formula": "Mg4Rh7P6", "space_group": "Im-3m", "share_of_atoms": 0.386, "formation_energy_eV_per_atom": -0.845, "structure_is_from": "the Materials Project"}, {"formula": "Rh3Si2", "space_group": "P-3m1", "share_of_atoms": 0.114, "formation_energy_eV_per_atom": -0.858, "structure_is_from": "the Materials Project"}, {"formula": "RhSi", "space_group": "Pnma", "share_of_atoms": 0.091, "formation_energy_eV_per_atom": -0.846, "structure_is_from": "the Materials Project"}], "energy_above_that_mixture_meV_per_atom": -6}, "structure": {"cell": {"a": 7.067, "c": 3.501}, "sites": [["Mg", "1a", 0, 0, 0], ["Rh", "3j", 0.5361, 0.4639, 0], ["Rh", "3k", 0.1903, 0.8097, 0.5], ["Si", "1c", "1/3", "2/3", 0], ["P", "3k", 0.8122, 0.1878, 0.5]], "relaxed_in": "r²SCAN", "before_relaxation": {"source": "a calculated one, made by putting other elements into a structure from the Materials Project or the Crystallography Open Database and relaxing it with the learned potential PET-OMat", "space_group": "P-6m2", "cell": {"a": 7.096, "c": 3.529}, "sites": [["Mg", "1a", 0, 0, 0], ["Rh", "3j", 0.5355, 0.4645, 0], ["Rh", "3k", 0.1898, 0.8102, 0.5], ["Si", "1c", "1/3", "2/3", 0], ["P", "3k", 0.8115, 0.1885, 0.5]]}}, "notes_on_the_results": {"notes": ["Through its 6 P, Mg shares faces with 2 Mg, edges with 12 Rh, and corners with 12 Rh. Through its 4 P, Rh1 shares edges with 2 Mg and 4 Rh, and corners with 4 Mg and 12 Rh (Rh–P–Rh 73 to 134°). Through its 2 P, Rh2 shares edges with 2 Mg, and corners with 10 Rh (Rh–P–Rh 73 to 134°). That count leaves out Si.", "The formation energy is relative to hcp Mg, fcc Rh, diamond Si and black P (measured enthalpies usually start from red P or else from white P, which lies higher).", "No lower state came from starting with parallel spins."]}, "run_times": {"relaxation_and_ground_state": ["The learned potential PET-MAD, first guess at the structure, which DFT may not use (11 atoms): 10 s on 4 vCPUs (AMD EPYC).", "r²SCAN single point, 5 runs (11 atoms): from 10 s (250 k-points, light settings) to 25 s (686 k-points) on 4 vCPUs, summing to 92 s.", "r²SCAN relaxation (11 atoms, 297 k-points, 5 steps): 24 s on 4 vCPUs (AMD EPYC).", "r²SCAN relaxation (11 atoms, 686 k-points, 5 steps): 17 s on 16 vCPUs (AMD EPYC).", "r²SCAN single point with band energies (11 atoms, 396 k-points, bands at 158 k-points): 12 s on 16 vCPUs (AMD EPYC).", "Together these used 16 vCPU-minutes."]}}